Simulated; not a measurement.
{"formula": "BaCuTiS3", "space_group": "Cmcm", "property": "band gap and magnetic moments under pressure", "method": {"name": "r²SCAN, from cells of slightly less and more volume with the shape and atoms relaxed, at 0 K", "program": "dft", "known_error": "In our tests of r²SCAN on nine mostly stiff crystals without moments, the gap's dE/d ln V was on average 1.0 eV from the measured one and its dE/dP 7 meV per GPa, though a soft crystal's error per GPa can be many times that, and those tests say nothing of a magnet's slopes."}, "notes": ["The remaining notes are on the crystal's structure and ground state.", "r²SCAN can choose the wrong magnetic order, or give one to a crystal that really has none."], "caution": "Some of these results are doubtful; see the notes after them.", "values": {"gap_slope_with_pressure_meV_per_GPa": -3.2, "gap_slope_with_log_volume_eV": 0.21, "least_direct_gap_slope_with_log_volume_eV": 0.5, "log_moment_slope_with_log_volume": 0.4, "hydrostatic_bulk_modulus_GPa": 67.9}, "structure": {"cell": {"a": 3.868, "b": 13.357, "c": 9.533}, "sites": [["Ba", "4c", 0, 0.251, 0.25], ["Cu", "4c", 0, 0.5306, 0.25], ["Ti", "4a", 0, 0, 0], ["S", "4c", 0, 0.9366, 0.25], ["S", "8f", 0, 0.3767, 0.5497]], "relaxed_in": "r²SCAN", "starting_structure": "a calculated one from the Alexandria database"}, "ground_state": {"method": "r²SCAN", "program": "dft", "energy_above_hull_meV_per_atom": 44, "band_gap_eV": 0.34, "magnetic_order": "ferromagnetic", "kind_of_order_is_decided_in_this_method": false}, "notes_on_the_results": {"notes": ["With 1% less and more volume (steps of 0.01 in ln V), and the shape and atoms relaxed, in the same magnetic order, the pressure changes by +0.70 and −0.66 GPa, which is a bulk modulus of 67.9 GPa. Each 1% of volume changes a by 0.30%, b by 0.41% and c by 0.29%.", "The r²SCAN gap changes by −2 meV when squeezed and by +2 meV when stretched, so dE/d ln V is 0.21 eV and dE/dP is −3.2 meV per GPa.", "The least direct gap changes by −5 meV when squeezed and by +5 meV when stretched, so its dE/d ln V is 0.50 eV and its dE/dP is −7.3 meV per GPa.", "The integral of the spin density's size, which is 0.20 μB per atom, changes by −0.40% when squeezed and by +0.40% when stretched, so d ln m/d ln V is 0.40. The net moment doesn't change.", "A slope of under 1 eV in the volume is within the method's error, so even its sign is unsure.", "The remaining notes are on the crystal's structure and ground state.", "The magnetic order is undecided, since the lowest states are too close to rank with confidence.", "Without a U, the gap in r²SCAN of a compound with moments on an open d shell can be several times too narrow."]}, "run_times": {"this_property": ["r²SCAN relaxation in a fixed cell, 6 runs (12 atoms, 160 k-points, spin-polarised): from 13 s (1 step) to 24 s (4 steps) on 16 vCPUs (AMD EPYC), summing to 1.9 min.", "r²SCAN single point with band energies, 3 runs (12 atoms, 160 k-points, bands at 33 k-points, spin-polarised): 13 to 14 s each on 16 vCPUs (AMD EPYC), summing to 41 s.", "Together these used 42 vCPU-minutes."]}}